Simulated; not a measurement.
{"formula": "VF3", "space_group": "C2/c", "property": "magnetic ground state among collinear orders", "method": {"name": "r²SCAN+U (U = 1 eV on V)", "program": "dft", "known_error": "On oxides and halides with a U in our tests, it told rightly whether a magnet has a net moment or is an antiferromagnet in 158 of 184, missed measured ordered moments by 0.3 μB on average, and gave an order to 10 of 11 that really have none. Its competing phases and elements may have used any of our builds. Put on one zero, their energies agreed within 0.13 meV per atom in nine of ten, but about one magnetic run in fifty ended in another state."}, "notes": ["The moments are spins alone, and a site's is that within a sphere whose radius is about 0.4 of its atom's shortest bond.", "The crystal's structure is within 0.1 Å of space group R-3c.", "In our tests on five chlorides and bromides, the gap in r²SCAN with a U was up to 1.5 eV too narrow. We have tested no fluoride, whose gap may be several eV too narrow."], "caution": "Some of these results are doubtful; see the notes after them.", "values": {"magnetic_order": "ferromagnetic", "kind_of_order_is_decided_in_this_method": true, "net_moment_μB_per_formula_unit": 2.0, "magnetisation_T": 0.46, "site_moments_μB": {"V": 1.54}, "list_of_orders": [{"order": "parallel spins", "energy_meV_per_magnetic_atom": 0}, {"order": "spins opposed in 1/3 of the V–V pairs at 3.69 Å, all at 5.07 Å and none at 5.33 Å", "energy_meV_per_magnetic_atom": 1.6}, {"order": "spins opposed in 1/3 of the V–V pairs at 3.69 Å, half at 5.07 Å and all at 5.33 Å", "energy_meV_per_magnetic_atom": 6.4}, {"order": "spins opposed in 1/3 of the V–V pairs at 3.69 Å, half at 5.07 Å and none at 5.33 Å", "energy_meV_per_magnetic_atom": 6.6}, {"order": "spins opposed in all of the V–V pairs at 3.69 Å, none at 5.07 Å and none at 5.33 Å", "energy_meV_per_magnetic_atom": 14.5}]}, "structure": {"cell": {"a": 8.758, "b": 5.115, "c": 5.327, "beta": 122.7}, "sites": [["V", "4c", 0.25, 0.25, 0], ["F", "4e", 0, 0.636, 0.25], ["F", "8f", 0.1936, 0.0658, 0.2527]], "relaxed_in": "r²SCAN+U (U = 1 eV on V)", "starting_structure": "a calculated one from the Materials Project"}, "ground_state": {"method": "r²SCAN+U", "program": "dft", "energy_above_hull_meV_per_atom": 0}, "notes_on_the_results": {"notes": ["By their coarse meshes of k-points, the list's energies can be several meV off.", "The pairs that F bridges at over 140° are V–F–V at 3.69 Å (144 to 145°).", "This is the lowest state found from 11 collinear starts. The list's distances and energies, per V, are from rougher runs with fewer k-points, on the structure relaxed from parallel spins. With the two compared states relaxed and with the full k-points, the best other state lies 1.4 meV per V higher. The list leaves out further states, from +7.8 up.", "The electrons with a U may settle in several states, and this is the lowest that a search found in this cell."]}}